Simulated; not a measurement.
{"formula": "Sr2PdZn3Ge4", "space_group": "P-4m2", "property": "plasma frequency and Fermi velocity", "method": {"name": "r²SCAN", "program": "The DFT code and BoltzTraP2 26.3.1", "known_error": "In our tests on 28 metals, its plasma frequencies missed the measured ones by 13% in the median and were mostly too high, most of all in the magnets Fe and FeSn, at 1.7 and 2.6 times the measured."}, "notes": ["BoltzTraP2 interpolated the bands from 660 irreducible k-points. The sums over the Fermi surface are at 300 K, without spin–orbit coupling. The plasma frequency is Drude's, unscreened. All electrons are taken to have one mean free path λ, which isn't calculated. Correlations that make electrons heavier are left out."], "structure": {"cell": {"a": 4.39, "c": 10.441}, "sites": [["Sr", "2g", 0, 0.5, 0.2479], ["Pd", "1a", 0, 0, 0], ["Zn", "1b", 0.5, 0.5, 0], ["Zn", "2g", 0, 0.5, 0.6328], ["Ge", "1c", 0.5, 0.5, 0.5], ["Ge", "1d", 0, 0, 0.5], ["Ge", "2g", 0, 0.5, 0.8731]], "relaxed_in": "r²SCAN", "starting_structure": "a calculated one from the Alexandria database"}, "values": {"plasma_frequency_eV": 4.69, "rms_fermi_velocity_1e5_m_per_s": 7.18, "resistivity_times_mean_free_path_1e-16_ohm_m2": 17.7, "lowest_plasma_frequency_eV": 3.16, "highest_plasma_frequency_eV": 5.29, "resistivity_times_mean_free_path_along_best_axis_1e-16_ohm_m2": 14.0, "resistivity_times_mean_free_path_along_worst_axis_1e-16_ohm_m2": 37.9}, "ground_state": {"method": "r²SCAN", "program": "dft", "energy_above_hull_meV_per_atom": 35, "magnetic_order": "none"}, "notes_on_the_results": {"notes": ["The plasma frequency is 5.29 eV in the ab plane and 3.16 along c, with a root mean square of 4.69. On their own k-mesh, these sums have 0.33 states per eV and atom at the Fermi level.", "The resistivity times λ is 14.0 × 10⁻¹⁶ Ω m² in the ab plane and 37.9 along c, with a harmonic mean of 17.7."]}, "run_times": {"this_property": ["r²SCAN single point with band energies (10 atoms, 256 k-points, bands at 50 k-points): 30 s on 4 vCPUs (AMD EPYC).", "r²SCAN single point with band energies, 6 runs (10 atoms, 256 k-points): from 15 s (bands at 252 k-points) to 34 s (bands at 320 k-points) on 16 vCPUs (AMD EPYC), summing to 2.7 min.", "BoltzTraP2, band interpolation and Boltzmann transport, 4 runs (10 atoms, 5 bands): from 5 s (115 irreducible k-points) to 9 s (660 irreducible k-points) on 4 vCPUs (Intel Xeon), summing to 28 s.", "Together these used 47 vCPU-minutes."]}}